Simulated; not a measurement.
{"formula": "LaAgMo2O8", "space_group": "I-4", "property": "lattice thermal conductivity", "of": {"temperature_K": 600}, "method": {"name": "the phonons' Boltzmann equation with three-phonon, four-phonon and isotope scattering, and wave-like tunnelling between branches, on forces from r²SCAN", "program": "The DFT code, phono3py 4.13 and FourPhonon 1.3, with our own scripts for the force constants", "known_error": "In our test of r²SCAN near 300 K on 7 crystals with such strongly damped phonons, it was typically a factor of 1.4 from the measured value, and mostly too low."}, "notes": ["The crystal is taken as perfectly ordered, and any mixing of its elements on one kind of site, as in a solid solution, would usually lower the conductivity, and greatly if their masses differ widely.", "The conductivity is a mean over directions, for the perfect lattice as it is at 0 K, whether or not that survives to this temperature.", "The force constants were fitted to the forces in 118 randomly displaced supercells, with Born charges found by perturbation theory with r²SCAN.", "The strongest bonds set the cubic forces' share, which says little of a loosely held atom.", "The carriers' medians are weighted by the heat that each mode carries, and that of the free path needn't be the product of the other two. These medians follow whichever modes still carry the heat, so more scattering can raise them.", "Branches are counted from the lowest at each wavevector.", "The phonons' mesh has 810 wavevectors, and a listed mode's share of the heat is that of all its equivalent wavevectors together. The modes nearest Γ also stand for the longer waves that the mesh misses, so their shares, and those of the lowest frequencies, depend on the mesh. The four-phonon rates are sampled at random, so the lifetime and share of a mode that is scattered mostly that way can be far off.", "Tunnelling between branches is in the conductivity, and is left out of the shares of the heat and of the medians.", "An element's sites are numbered in the order in which the structure lists them.", "Wavevectors q are in the reciprocal axes of the conventional cell.", "The remaining notes are on the crystal's structure and ground state.", "r²SCAN puts Cu's and Ag's filled d levels too high, so such a compound's gap is typically 0.8 to 1.5 eV too narrow, and can close."], "caution": "Some of these results are doubtful; see the notes after them.", "structure": {"cell": {"a": 5.372, "c": 11.588}, "sites": [["Ag", "2a", 0, 0, 0], ["La", "2c", 0, 0.5, 0.25], ["Mo", "2b", 0, 0, 0.5], ["Mo", "2d", 0, 0.5, 0.75], ["O", "8g", 0.1407, 0.2336, 0.4133], ["O", "8g", 0.1482, 0.7372, 0.832]], "relaxed_in": "r²SCAN", "starting_structure": "a calculated one from the Alexandria database"}, "values": {"conductivity_W_per_m_K": 1.1, "conductivity_by_axis_W_per_m_K": {"a": 1.2, "b": 1.2, "c": 1.1}, "isotopically_pure_conductivity_W_per_m_K": 1.1, "conductivity_in_100_nm_grains_W_per_m_K": 1.1, "conductivity_by_axis_within_one_100_nm_grain_W_per_m_K": {"a": 1.1, "b": 1.1, "c": 1.0}, "frequency_below_which_heat_is_carried_in_100_nm_grains_cm-1": {"50%": 52, "90%": 375}, "percent_of_heat_by_the_lowest_three_branches_in_100_nm_grains": 58, "lattice_thermal_diffusivity_mm2_per_s": 0.42, "isochoric_heat_capacity_MJ_per_m3_K": 2.74, "heat_carriers": {"median_free_path_nm": 3.3, "median_speed_km_per_s": 2.0, "median_lifetime_ps": 1.6, "percent_of_heat_capacity_that_carries_half_the_heat": 1.2}, "frequency_below_which_heat_is_carried_cm-1": {"50%": 47, "90%": 367}, "percent_of_heat_by_frequency_cm-1": {"0 to 100": 67, "100 to 200": 10, "200 to 300": 8, "300 to 400": 7, "400 to 500": 0, "500 to 600": 0, "600 to 700": 0, "700 to 800": 3, "over 800": 4}, "percent_of_heat_by_branch": {"1": 20, "2": 23, "3": 19, "4": 1, "5": 2, "6": 1, "7 to 36": 35}, "modes_that_carry_the_most_heat": [{"branch": 3, "at": "q = (1/9, 0, 0)", "equivalent_wavevectors": 4, "frequency_cm-1": 32, "speed_km_per_s": 4.6, "lifetime_ps": 5.9, "percent_of_heat": 4.9}, {"branch": 3, "at": "q = (1/9, 0, 1/5)", "equivalent_wavevectors": 8, "frequency_cm-1": 39, "speed_km_per_s": 4.2, "lifetime_ps": 3.6, "percent_of_heat": 4.0}, {"branch": 2, "at": "q = (1/9, 1/9, 0)", "equivalent_wavevectors": 4, "frequency_cm-1": 22, "speed_km_per_s": 2.6, "lifetime_ps": 15, "percent_of_heat": 3.3}, {"branch": 3, "at": "q = (0, 0, 1/5)", "equivalent_wavevectors": 2, "frequency_cm-1": 25, "speed_km_per_s": 4.2, "lifetime_ps": 12, "percent_of_heat": 3.2}, {"branch": 2, "at": "q = (1/9, 0, 0)", "equivalent_wavevectors": 4, "frequency_cm-1": 18, "speed_km_per_s": 2.9, "lifetime_ps": 8.6, "percent_of_heat": 2.9}, {"branch": 2, "at": "q = (1/9, 0, 1/5)", "equivalent_wavevectors": 8, "frequency_cm-1": 22, "speed_km_per_s": 2.5, "lifetime_ps": 6.4, "percent_of_heat": 2.5}, {"branch": 1, "at": "q = (1/9, 0, 1/5)", "equivalent_wavevectors": 8, "frequency_cm-1": 19, "speed_km_per_s": 2.1, "lifetime_ps": 8.1, "percent_of_heat": 2.3}, {"branch": 1, "at": "q = (1/9, 1/9, 1/5)", "equivalent_wavevectors": 8, "frequency_cm-1": 24, "speed_km_per_s": 2.1, "lifetime_ps": 8.1, "percent_of_heat": 2.1}], "heat_capacity_weighted_anharmonic_linewidth_percent_of_frequency": 7.4, "cubic_forces_at_classical_thermal_displacements_percent_of_harmonic": 21, "four_phonon_percent_of_heat_carrying_phonons_scattering": 24, "tunnelling_percent_of_conductivity": 46}, "ground_state": {"method": "r²SCAN", "program": "dft", "energy_above_hull_meV_per_atom": 0, "magnetic_order": "none"}, "notes_on_the_results": {"notes": ["The conductivity would be 20% higher without four-phonon scattering, and unchanged in the relaxation-time approximation.", "Our own correction for the longest sound waves, which phono3py's mesh samples poorly, gives 6% of the conductivity.", "The grains' walls are taken to scatter every phonon. The conductivity in grains includes 0.53 W/(m K) of tunnelling, which was calculated again with the walls' scattering added to the modes' widths. The values by axis within one grain include tunnelling.", "Tunnelling isn't calculated again for the mean values without four-phonon scattering and with one isotope of each element, but is held at 0.53 W/(m K).", "By the fitted force constants, the lowest optical mode at Γ is 75 cm⁻¹, moving the atoms mostly perpendicular to c, with 77% of its kinetic energy on Ag and 12% on La; and the lowest mode of the waves that double the cell, at the zone-boundary point q = (0, 0, 1), is 45 cm⁻¹, moving the atoms mostly perpendicular to c, with 38% of its kinetic energy on Mo (25% on Mo2 and 14% on Mo1), 26% on La and 25% on O (13% on O2 and 13% on O1). A mode can be low because its atoms are heavy, so these shares needn't show which atom is held most loosely.", "At 600 K its phonons are strongly damped. Heat then also shifts their frequencies, which is left out, and can change the value by a third or more.", "A separate calculation of its harmonic spectrum, by frozen waves, found no imaginary mode at its own wavevectors."]}, "run_times": {"this_property": ["Drawing of randomly displaced supercells: 2 s on 4 vCPUs (AMD EPYC).", "r²SCAN single point, 102 runs: from 12 s (36 atoms, 4 k-points) to 35 s (48 atoms, 2×2×2 k-mesh) on 4 vCPUs (AMD EPYC), summing to 42 min.", "r²SCAN single point, 20 runs: from 10 s (60 atoms, 6 k-points) to 21 s (60 atoms, 12 k-points) on 16 vCPUs (AMD EPYC), summing to 4.4 min.", "r²SCAN DFPT permittivity and Born charges with their ground state (12 atoms, 5×5×5 k-mesh, further k-points of its own for the field's response): 13 s on 16 vCPUs (AMD EPYC).", "phono3py and FourPhonon, phonon Boltzmann transport with three-phonon scattering and randomly sampled four-phonon processes, after a fit of force constants to given forces (12 atoms, 810 three-phonon q-points): 3.1 min on 16 vCPUs (AMD EPYC).", "Together these used 4.8 vCPU-hours."]}}